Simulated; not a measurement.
{"formula": "SrZrO3", "space_group": "Pm-3m", "property": "quasiparticle band gap", "method": {"name": "G₀W₀ from r²SCAN, without phonons or spin–orbit coupling, but for the values that name the coupling", "program": "dft", "known_error": "In our tests on 47 oxides of early transition metals, G₀W₀ from r²SCAN was nearly always too wide: by 0.3 eV on average against ten band gaps, and by 1.2 against 37 edges of absorption. With Ti, V or Cr that is probably partly because our basis is incomplete."}, "notes": ["For the gap with spin–orbit coupling, each band edge is moved as the coupling moves it in r²SCAN.", "Excitons absorb light below this gap: by some tens of meV in a covalent semiconductor, by up to several tenths of an eV in an oxide, and by 1 to 4 eV where molecular ions or separate groups, such as NO₂⁻ or VO₄³⁻, hold them.", "The DFT code gives the quasiparticle levels, and our own scripts extrapolate them in plane waves and k-points and interpolate them onto a denser mesh of k-points."], "values": {"band_gap_eV": 5.49, "gap_type": "indirect", "valence_top_at": "R", "conduction_bottom_at": "Γ", "least_direct_gap_eV": 5.91, "least_direct_gap_at": "Γ", "numerical_error_eV": 0.07, "quasiparticle_weight_at_valence_top": 0.77, "quasiparticle_weight_at_conduction_bottom": 0.83, "gap_between_the_same_states_in_r²SCAN_eV": 3.9, "gap_between_the_same_states_with_bare_exchange_eV": 14.0, "band_gap_with_spin_orbit_eV": 5.46, "least_direct_gap_with_spin_orbit_eV": 5.84}, "structure": {"cell": {"a": 4.147}, "sites": [["Sr", "1a", 0, 0, 0], ["Zr", "1b", 0.5, 0.5, 0.5], ["O", "3c", 0, 0.5, 0.5]], "relaxed_in": "r²SCAN", "starting_structure": "a calculated one from the Materials Project"}, "ground_state": {"method": "r²SCAN", "program": "dft", "energy_above_hull_meV_per_atom": 51, "band_gap_eV": 3.9, "magnetic_order": "none"}, "notes_on_the_results": {"notes": ["On 128 k-points, with the screening and the empty bands cut off at 100 eV, G₀W₀'s gap is an unconverged 5.07 eV. Extrapolating the mesh, from 32 and 128 points, changes that by +0.01 eV. Extrapolating the basis, by runs with harder PAW files and cutoffs of up to 400 eV on a coarser mesh, and by a remainder that is fitted to higher cutoffs in small cells, changes it by +0.41 eV. The numerical error is about ±0.07 eV, mostly from the basis.", "The remaining notes are on the crystal's structure and ground state.", "The crystal lies 51 meV per atom above another structure of this formula, a measured one (COD 1528398) in space group Pnma."]}, "run_times": {"this_property": ["G₀W₀@r²SCAN quasiparticle energies with their ground state, 6 runs (5 atoms): from 7 s (2×2×2 k-mesh, 182 bands, 100 eV screening cutoff) to 41 s (2×2×2 k-mesh, 1,316 bands, 400 eV screening cutoff) on 4 vCPUs (AMD EPYC), summing to 1.7 min.", "r²SCAN single point with band energies (5 atoms, 128 k-points, bands at 10 k-points): 6 s on 4 vCPUs (AMD EPYC).", "r²SCAN+SOC single point with band energies (5 atoms, 128 k-points, with a search for the band edges over many further k-points): 10 s on 4 vCPUs (AMD EPYC).", "Together these used 7.8 vCPU-minutes."]}}